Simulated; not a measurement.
{"formula": "HgTeF6", "space_group": "P-31c", "property": "effective masses", "method": {"name": "r²SCAN without spin–orbit coupling or phonons, as the bare bands' conductivity masses, averaged over each edge's carriers at 300 K", "program": "The DFT code and BoltzTraP2 26.3.1", "known_error": "In our tests against HSE06 with spin–orbit coupling, r²SCAN's mean masses were 8% off for the electrons of 12 semiconductors and 13% off for the holes of nine, which were mostly too light."}, "notes": ["A carrier's mass is the harmonic mean over directions.", "The distance to the next band is the least at one k-point, among the states within 0.1 eV of the edge.", "Spin–orbit coupling on its heavy atoms can change the masses markedly.", "Coordinates of k are in the reciprocal axes of the conventional cell.", "The remaining notes are on the crystal's structure and ground state.", "The gap of a halide in r²SCAN is typically 25 to 35% too narrow, by our tests."], "structure": {"cell": {"a": 5.386, "c": 10.709}, "sites": [["Hg", "2c", "1/3", "2/3", 0.25], ["Te", "2b", 0, 0, 0], ["F", "12i", 0.0165, 0.3172, 0.1151]], "relaxed_in": "r²SCAN", "starting_structure": "a calculated one from the Alexandria database"}, "values": {"electron_mass_mₑ": 0.72, "electron_masses_by_direction_mₑ": {"in the ab plane": 0.77, "along c": 0.64}, "electron_density_of_states_mass_mₑ": 1.7, "effective_density_of_conduction_states_at_300_K_per_cm3": 5.4e+19, "conduction_bottom_at": "M", "distance_to_the_next_conduction_band_eV": 0.77, "hole_mass_mₑ": 1.0, "hole_masses_by_direction_mₑ": {"in the ab plane": 1.1, "along c": 0.89}, "hole_density_of_states_mass_mₑ": 1.6, "effective_density_of_valence_states_at_300_K_per_cm3": 5.2e+19, "valence_top_at": "near k = (0.65, −0.31, 0.37)", "distance_to_the_next_valence_band_eV": 0.52}, "ground_state": {"method": "r²SCAN", "program": "dft", "energy_above_hull_meV_per_atom": 111, "magnetic_order": "none"}, "run_times": {"this_property": ["r²SCAN single point with band energies, 2 runs (16 atoms, 48 k-points): 7 s (bands at 1 k-point) and 32 s (bands at 35 k-points) on 4 vCPUs (Intel Xeon).", "r²SCAN single point with band energies, 4 runs (16 atoms, 48 k-points): from 18 s (bands at 207 k-points) to 44 s (bands at 320 k-points) on 16 vCPUs (Intel Xeon), summing to 2.0 min.", "BoltzTraP2, band interpolation and Boltzmann transport (16 atoms, 4 bands, 452 irreducible k-points): 6 s on 4 vCPUs (AMD EPYC).", "Together these used 34 vCPU-minutes."]}}